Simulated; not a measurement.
{"formula": "ZrRhPtAu", "space_group": "Pmmm", "property": "optical response and colour of a metal", "method": {"name": "r²SCAN", "program": "dft", "known_error": "In our tests on 21 metals, its reflectance near 633 nm missed the measured one by 4 percentage points in the median, but by 19 to 28 in copper, TiN and AuAl₂, and in an earlier test by 38 in VN."}, "notes": ["The spectrum is that of independent particles, without local fields or spin–orbit coupling. The free electrons' damping isn't calculated, but taken as 0.1 eV. The transitions between bands are smeared by 0.1 eV, and their lifetimes, which would smooth peaks and dips, are left out.", "A reflectance is a flat surface's at normal incidence, and the colour is that of its mirror reflection in daylight. They and ε are means over polarisations. The film is free-standing and has that mean ε, and the sunlight is AM1.5G. The sphere is far smaller than the wavelength, and a value for a range is a mean over photon energy.", "r²SCAN puts the filled d bands of Au too high, so any transitions from them begin too low, in a true metal by some tenths of an eV.", "The lowest plasmon is taken as the first energy at which ε₁ rises through zero with an ε₂ under 2, or under 5 if that zero is sharp. The strongest peak of energy loss can lie far higher. Over 8 eV ε₁ often grazes zero, so the plasmon can be many eV wide, and another zero could have counted. Its energy hasn't been tested against measurement."], "structure": {"cell": {"a": 3.84, "b": 4.057, "c": 4.205}, "sites": [["Zr", "1a", 0, 0, 0], ["Rh", "1f", 0.5, 0.5, 0], ["Pt", "1d", 0.5, 0, 0.5], ["Au", "1g", 0, 0.5, 0.5]], "relaxed_in": "r²SCAN", "starting_structure": "a calculated one from the Alexandria database"}, "values": {"unscreened_plasma_energy_of_free_electrons_eV": 2.51, "least_unscreened_plasma_energy_over_polarisations_eV": 2.31, "polarisation_of_plasmon_and_onset": "along c", "lowest_plasmon_eV": 12.85, "interband_onset_eV": null, "reflectance_percent": {"450 nm": 62, "550 nm": 63, "633 nm": 61, "650 nm": 60}, "permittivity_at_633_nm": {"ε1": 26, "ε2": 41}, "interband_ε2": {"0.5 eV": 4.1, "0.75 eV": 5.4, "1 eV": 12, "1.25 eV": 20, "1.5 eV": 27, "2 eV": 42, "3 eV": 32, "5 eV": 9.0}, "colour_CIELAB": {"L*": 83, "a*": -1, "b*": 0, "C*": 1}, "sunlight_absorbed_by_an_opaque_piece_percent": 42, "daylight_through_a_10_nm_film_percent": 9, "width_of_hyperbolic_range_eV": 0.0, "absorption_of_a_small_sphere_in_water_um2_per_um3": {"400 to 700 nm": 6.5, "700 to 1350 nm": 1.5}, "mean_interband_ε2_from_800_to_2500_nm": 14}, "ground_state": {"method": "r²SCAN", "program": "dft", "energy_above_hull_meV_per_atom": 1, "magnetic_order": "none"}, "notes_on_the_results": {"notes": ["The free electrons' plasma energy is 2.51 eV (2.3 along a, 2.4 along b and 2.8 along c). The plasmon is given for light polarised along c, where the crystal conducts best. That polarisation's ε₁ first rises through zero at 0.45 eV, but with an ε₂ of 11 that is too damped to count as a plasmon. The lowest zero that is sharp, or has little loss, is the plasmon at 12.85 eV.", "Up to 8 eV, the mean ε₂ of the transitions between bands has a local peak of 44 at 2.1 eV. For light polarised along c, the ε₂ of the transitions between bands is already over 1 at 0.3 eV, the lowest energy that is looked at, so no onset is given. A clear window, in which it stays under 1 just above the plasmon, is looked for only where the plasmon lies under 5 eV.", "At 633 nm, depending on the polarisation, it reflects 60% along a, 59% along b and 63% along c, a contrast of 3 points by the unrounded values.", "The absorption of a small sphere of it in water has no strong, clear peak between 0.5 and 5 eV, but rises to 53 μm² per μm³ by 5 eV. The sphere's plasmon needs ε₁ near −3.5 and a small ε₂.", "From 2.19 eV to 2.82 eV, ε₁ is negative for one polarisation and positive for another, and that is the widest of several such stretches. But to count as hyperbolic it has to be larger in size than ε₂ in both, and no such range is 0.05 eV wide. Within that stretch it comes nearest at 2.36 eV, where ε is 21 + 45i along a, 12 + 38i along b and −9.1 + 32i along c."]}, "run_times": {"this_property": ["r²SCAN single point with independent-particle optics (4 atoms, 896 k-points, 448-point k-mesh for the optics, 71 bands, k·p interpolation between the k-points): 46 s on 4 vCPUs (AMD EPYC)."]}}